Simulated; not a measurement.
{"material": "amorphous SiO₂/largely crystalline HfO₂ with an oxide layer of 50% Ce and 50% Cs, at 3.6×10¹⁴ cations/cm²", "family": "thinner and thicker dipole layers between amorphous silica and largely crystalline hafnia", "design": {"dopant": "Ce", "codopant": "Cs", "share": 50, "cations": 4}, "added_cations_1e14_per_cm2": {"Ce": 1.81, "Cs": 1.81}, "method": "Learned potentials made this structure. NEP89 quenched the two films, and PET-MAD relaxed them, and then, with every mass set to 25 u, melted the middle of the stack at 5000 K, held it at 3200 K for 4.5 ps, cooled it to 1400 K in 9 ps and then to 100 K, and relaxed it. r²SCAN at 500 eV (PAW, Γ point, dipole correction) then relaxed it for up to 12 steps, towards 0.12 eV/Å. Atoms tagged 0 stayed where the potentials put them, and those tagged 2 moved as one body. The undoped stacks' and crystalline oxides' values were calculated beforehand in the DFT code, with the same PAW files. A threshold shift is the vacuum step of a blank, which is the same stack with a layer of HfO₂, less this stack's. The blank's layer has as many cations as this one. What HSE06 adds to the blank is taken from a blank with eight. No cell was tested for whether bonds still join the silica to the hafnia.", "check_against_measurements": "At this dose the method failed its check. With La, Al and Y, mean shifts from the blank were 0.165 V off, where predicting no shift gives 0.166, though the three came out in the measured order. From the stack with no layer, which wasn't the check's zero, they were 0.05 V off. The measured values were interpolated or scaled from other doses, and the other elements and quantities are unchecked at this one. No measured shift was compared for Ce. No measured shift was compared for Cs.", "limits": "There is no silicon channel, gate metal or fixed charge, and the layer was put at the interface by hand. The potentials have no explicit long-range electrostatics. PET-MAD's energies favour large dipoles more than r²SCAN's do, so it probably exaggerates differences between layers. The slab's free faces can set its gap. The melt's height is fixed by an assumed volume for each oxide, which the added thickness mostly repeats.", "note": "This is one small glass. Its step scatters from glass to glass by 0.6 to 1.2 V, depending on the layer, so only the mean of many is a prediction. A state's shares are as the DFT code divides it among the atoms, and another division would give other shares.", "zero_of_the_shifts": "The blank only adds HfO₂ to HfO₂, which should shift nothing, yet its vacuum step lies 0.21 ± 0.05 V from that of the stack with no layer, for an unknown cause. So the zero of these shifts is unsure by about that much, and those from the blank were mostly more negative than the measured ones.", "threshold_shift_of_all_cells_V": {"mean": -0.886, "standard_error": 0.075, "cells": 119, "mean_from_the_stack_with_no_layer": -0.658}, "r2SCAN": {"vacuum_step_hafnia_less_silica_eV": -0.637, "slab_gap_eV": 1.577, "highest_filled_state_shares": {"O": 0.94, "Si": 0.03, "Hf": 0.02, "Ce": 0.0, "Cs": 0.0}, "lowest_empty_state_shares": {"O": 0.04, "Si": 0.0, "Hf": 0.0, "Ce": 0.96, "Cs": 0.0}, "threshold_shift_V": -0.718, "largest_force_left_eV_per_angstrom": 0.087, "dopants": {"Ce": {"effective_coordination_number": 4.45, "oxygen_bond_angstrom": 2.176, "share_of_its_oxygens_on_Si": 0.7, "share_of_its_oxygens_on_Hf": 0.4}, "Cs": {"effective_coordination_number": 8.58, "oxygen_bond_angstrom": 3.269, "share_of_its_oxygens_on_Si": 0.89, "share_of_its_oxygens_on_Hf": 0.39}}, "Si_O_Si_bridges": 42, "oxygens_on_one_Si": 12, "O_O_bonds": 0}, "structure_from_the_learned_potentials": {"cell_angstrom": [10.5, 10.5, 29.0], "elements": "O O O O O O Si Si O Si Si O Si Si O O O Si O O O O O Si O Si O O O O O O Si O O Si Si Si O Si O O O O Si O O O Si O O Si Si Si O Si O O O Si O Si O O O Si O O O Si O O O Hf O Hf O O Hf O O O O O Hf Hf O O O O O O Hf O Hf O O O O Hf O O O O O O Hf Hf Hf Hf O O Hf O O O Hf Hf O O O Hf O O O Hf Hf Hf O Hf O O O Hf Hf O O Hf O O O O O Hf Ce Cs Ce O O O O O Cs", "tags": "010010110101110000001111100001100101110110010101000011100010001111111111211221122212122212112112111122211112121122222122212122222121121112112111111111111", "positions_angstrom": [[6.141, 8.973, 7.71], [9.115, 3.764, 11.075], [9.391, 1.949, 9.47], [10.166, 5.298, 6.664], [0.756, 7.643, 10.232], [6.963, 2.756, 8.822], [8.449, 3.243, 9.624], [10.292, 10.15, 12.546], [1.742, 6.793, 5.892], [4.401, 8.796, 10.893], [8.683, 5.002, 7.27], [9.141, 0.269, 11.544], [7.58, 6.04, 12.127], [2.801, 0.674, 12.179], [5.403, 3.307, 6.865], [3.148, 7.397, 8.069], [1.824, 9.548, 8.393], [3.17, 6.574, 6.664], [3.683, 3.306, 8.842], [4.172, 9.455, 9.459], [5.874, 9.076, 11.475], [3.491, 8.92, 16.1], [8.718, 6.859, 11.253], [3.019, 3.314, 10.364], [4.344, 7.129, 10.763], [0.199, 6.823, 6.414], [8.494, 9.266, 6.986], [4.538, 7.1, 5.936], [6.724, 8.22, 5.415], [3.151, 1.819, 11.012], [0.232, 4.64, 16.032], [7.877, 6.436, 7.048], [0.592, 8.653, 8.98], [1.431, 3.739, 10.6], [10.077, 9.801, 9.463], [9.046, 0.411, 9.935], [10.299, 7.189, 11.461], [4.983, 9.127, 15.519], [7.638, 0.006, 9.224], [6.298, 8.666, 12.979], [5.0, 8.64, 13.949], [3.407, 5.007, 6.916], [8.854, 4.558, 8.843], [0.396, 5.75, 11.948], [5.357, 8.448, 6.353], [6.82, 7.147, 13.032], [4.016, 9.436, 6.695], [3.376, 1.254, 13.559], [8.147, 7.855, 6.204], [7.968, 3.675, 6.584], [6.979, 1.038, 6.877], [7.304, 10.127, 7.698], [1.682, 4.353, 16.615], [5.013, 5.655, 10.367], [7.8, 1.672, 14.201], [4.506, 4.257, 7.831], [0.11, 7.644, 7.816], [5.345, 5.358, 8.745], [7.451, 9.656, 13.411], [3.329, 9.028, 8.143], [9.567, 7.525, 5.436], [6.842, 2.643, 7.212], [8.145, 5.035, 13.251], [9.8, 10.486, 14.053], [1.417, 3.181, 17.784], [8.19, 0.133, 14.478], [3.95, 4.551, 10.994], [3.352, 9.636, 11.817], [6.461, 5.458, 11.086], [0.176, 4.116, 11.622], [10.407, 8.484, 12.478], [1.187, 0.38, 12.203], [10.337, 3.667, 23.584], [3.102, 9.387, 18.006], [10.357, 7.844, 19.827], [10.335, 10.357, 22.058], [5.085, 9.239, 21.771], [6.868, 5.473, 19.964], [5.188, 6.647, 19.475], [5.084, 6.517, 21.572], [5.086, 3.987, 21.762], [6.833, 3.668, 23.581], [5.137, 5.426, 17.873], [8.585, 9.242, 21.765], [4.912, 1.22, 19.364], [6.835, 5.106, 22.052], [10.338, 6.473, 23.523], [10.333, 1.224, 23.535], [8.42, 5.527, 17.82], [1.584, 9.237, 21.766], [10.386, 5.342, 19.614], [3.482, 7.819, 19.266], [1.584, 7.765, 23.155], [3.211, 0.074, 19.877], [3.705, 3.904, 18.334], [8.586, 3.992, 21.769], [10.407, 0.11, 20.015], [5.113, 10.063, 18.153], [8.778, 8.165, 17.847], [7.082, 9.418, 17.675], [5.093, 1.266, 21.574], [8.585, 6.52, 21.569], [3.332, 8.913, 23.586], [7.985, 10.016, 15.909], [2.159, 5.521, 17.675], [3.238, 2.644, 19.838], [6.807, 4.148, 17.616], [1.585, 2.518, 23.16], [8.518, 6.787, 19.395], [5.084, 7.766, 23.158], [8.788, 0.172, 18.072], [5.383, 0.202, 15.502], [10.337, 5.104, 22.052], [3.336, 6.47, 23.527], [1.59, 6.514, 21.569], [10.333, 8.914, 23.582], [3.335, 10.351, 22.057], [10.359, 9.316, 18.439], [6.834, 6.474, 23.526], [6.835, 8.915, 23.584], [8.586, 1.272, 21.574], [1.598, 1.559, 19.405], [1.587, 3.985, 21.765], [1.41, 8.103, 17.856], [3.336, 3.665, 23.582], [3.336, 5.103, 22.052], [8.584, 7.77, 23.154], [5.087, 2.52, 23.156], [3.338, 1.223, 23.527], [8.653, 1.395, 19.57], [1.581, 1.265, 21.577], [6.724, 7.95, 19.224], [6.06, 8.259, 16.364], [6.835, 10.357, 22.059], [9.843, 3.982, 18.113], [8.569, 3.369, 16.481], [3.371, 5.323, 19.918], [8.586, 2.519, 23.161], [6.82, 0.434, 19.869], [5.893, 3.458, 15.97], [6.84, 1.225, 23.534], [8.096, 3.134, 18.853], [1.449, 0.15, 17.923], [1.634, 6.682, 19.338], [9.014, 3.41, 14.437], [2.986, 6.373, 13.877], [4.436, 2.074, 15.36], [3.033, 3.968, 15.865], [0.24, 3.392, 13.054], [10.359, 2.583, 19.565], [5.568, 3.087, 18.839], [3.852, 1.85, 17.486], [9.176, 7.267, 15.19]]}, "structure_after_r2SCAN": {"cell_angstrom": [10.5, 10.5, 29.0], "elements": "O O O O O O Si Si O Si Si O Si Si O O O Si O O O O O Si O Si O O O O O O Si O O Si Si Si O Si O O O O Si O O O Si O O Si Si Si O Si O O O Si O Si O O O Si O O O Si O O O Hf O Hf O O Hf O O O O O Hf Hf O O O O O O Hf O Hf O O O O Hf O O O O O O Hf Hf Hf Hf O O Hf O O O Hf Hf O O O Hf O O O Hf Hf Hf O Hf O O O Hf Hf O O Hf O O O O O Hf Ce Cs Ce O O O O O Cs", "tags": "010010110101110000001111100001100101110110010101000011100010001111111111211221122212122212112112111122211112121122222122212122222121121112112111111111111", "positions_angstrom": [[6.141, 8.973, 7.71], [9.114, 3.766, 11.072], [9.391, 1.949, 9.47], [10.166, 5.298, 6.664], [0.766, 7.644, 10.226], [6.963, 2.756, 8.822], [8.451, 3.242, 9.625], [10.299, 10.152, 12.537], [1.742, 6.793, 5.892], [4.398, 8.82, 10.901], [8.683, 5.002, 7.27], [9.144, 0.27, 11.542], [7.569, 6.123, 12.123], [2.794, 0.694, 12.188], [5.403, 3.307, 6.865], [3.148, 7.397, 8.069], [1.824, 9.548, 8.393], [3.17, 6.574, 6.664], [3.683, 3.306, 8.842], [4.172, 9.455, 9.459], [5.864, 9.137, 11.476], [3.467, 9.14, 16.099], [8.71, 6.906, 11.218], [3.019, 3.328, 10.364], [4.349, 7.153, 10.766], [0.199, 6.823, 6.414], [8.494, 9.266, 6.986], [4.538, 7.1, 5.936], [6.724, 8.22, 5.415], [3.153, 1.84, 11.023], [0.19, 4.765, 16.013], [7.877, 6.436, 7.048], [0.592, 8.653, 8.98], [1.43, 3.754, 10.593], [10.077, 9.801, 9.463], [9.047, 0.411, 9.936], [10.293, 7.201, 11.449], [4.973, 9.295, 15.527], [7.638, 0.006, 9.224], [6.293, 8.764, 12.989], [5.004, 8.753, 13.972], [3.407, 5.007, 6.916], [8.854, 4.558, 8.843], [0.38, 5.762, 11.936], [5.357, 8.448, 6.353], [6.826, 7.246, 13.025], [4.016, 9.436, 6.695], [3.345, 1.27, 13.573], [8.147, 7.855, 6.204], [7.968, 3.675, 6.584], [6.979, 1.038, 6.877], [7.304, 10.127, 7.698], [1.632, 4.501, 16.631], [5.01, 5.677, 10.368], [7.944, 1.759, 14.221], [4.506, 4.257, 7.831], [0.11, 7.644, 7.816], [5.345, 5.358, 8.745], [7.429, 9.776, 13.41], [3.329, 9.028, 8.143], [9.567, 7.525, 5.436], [6.842, 2.643, 7.212], [8.159, 5.121, 13.229], [9.826, 10.456, 14.052], [1.37, 3.328, 17.784], [8.231, 0.195, 14.487], [3.955, 4.564, 10.986], [3.342, 9.655, 11.817], [6.451, 5.506, 11.102], [0.171, 4.127, 11.617], [10.418, 8.486, 12.468], [1.182, 0.391, 12.186], [10.279, 3.853, 23.601], [3.051, 9.578, 18.016], [10.317, 8.026, 19.848], [10.278, 10.543, 22.076], [5.028, 9.425, 21.788], [6.81, 5.642, 19.969], [5.134, 6.829, 19.495], [5.027, 6.703, 21.589], [5.028, 4.173, 21.779], [6.776, 3.854, 23.598], [5.078, 5.6, 17.892], [8.528, 9.428, 21.783], [4.865, 1.384, 19.398], [6.778, 5.292, 22.069], [10.28, 6.659, 23.541], [10.276, 1.41, 23.552], [8.366, 5.703, 17.835], [1.527, 9.423, 21.784], [10.315, 5.525, 19.629], [3.434, 7.996, 19.261], [1.527, 7.951, 23.172], [3.149, 0.25, 19.885], [3.658, 4.076, 18.37], [8.529, 4.178, 21.787], [10.344, 0.295, 20.026], [5.067, 10.234, 18.179], [8.722, 8.332, 17.885], [7.038, 9.585, 17.695], [5.036, 1.452, 21.592], [8.528, 6.705, 21.586], [3.275, 9.099, 23.603], [8.017, 10.079, 15.915], [2.067, 5.687, 17.685], [3.182, 2.824, 19.861], [6.743, 4.319, 17.638], [1.528, 2.704, 23.177], [8.465, 6.959, 19.421], [5.027, 7.952, 23.175], [8.729, 0.357, 18.077], [5.422, 0.357, 15.504], [10.28, 5.29, 22.069], [3.278, 6.656, 23.545], [1.532, 6.7, 21.587], [10.276, 9.1, 23.6], [3.278, 10.537, 22.074], [10.305, 9.489, 18.459], [6.777, 6.66, 23.544], [6.778, 9.101, 23.601], [8.529, 1.458, 21.592], [1.545, 1.735, 19.428], [1.53, 4.171, 21.783], [1.359, 8.281, 17.865], [3.279, 3.85, 23.6], [3.279, 5.289, 22.07], [8.527, 7.955, 23.171], [5.029, 2.706, 23.174], [3.28, 1.408, 23.544], [8.604, 1.57, 19.586], [1.524, 1.451, 21.594], [6.668, 8.128, 19.251], [6.019, 8.413, 16.399], [6.778, 10.543, 22.076], [9.791, 4.165, 18.146], [8.499, 3.567, 16.477], [3.316, 5.503, 19.925], [8.528, 2.705, 23.178], [6.773, 0.619, 19.886], [5.803, 3.565, 16.041], [6.782, 1.411, 23.552], [8.052, 3.306, 18.852], [1.392, 0.329, 17.94], [1.591, 6.868, 19.349], [9.06, 3.54, 14.478], [2.963, 6.551, 13.908], [4.324, 2.177, 15.423], [2.972, 4.118, 15.863], [0.251, 3.419, 13.056], [10.306, 2.767, 19.58], [5.505, 3.239, 18.842], [3.77, 1.974, 17.52], [9.126, 7.355, 15.243]]}, "run_times": ["melt and quench of 2 cells with the learned potential PET-MAD, 64 runs (153 atoms): 3,071 to 5,132 s each on 4 vCPUs (AMD EPYC, Intel Xeon).", "r²SCAN relaxation, 125 runs (153 atoms): 310 to 4,930 s each on 16 vCPUs (AMD EPYC, Intel Xeon).", "HSE06 single point, 4 runs (153 atoms): 398 to 984 s each on 16 vCPUs (AMD EPYC, Intel Xeon).", "r²SCAN relaxation, with no result as it passed its time limit: 21,604 s on 16 vCPUs (AMD EPYC)."]}